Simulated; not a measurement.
{"title": "Selective deposition: the packing of a layer of butanal on bare Mo(110)", "series": [{"series": "Selective deposition: a layer of butanal on each surface", "what_changes": "the surface"}, {"series": "Selective deposition: a layer of each inhibitor on bare Mo(110)", "what_changes": "the inhibitor"}], "layer": "a layer of C₄H₇O from butanal, held by O–Mo and C–Mo bonds", "equation": "butanal → C₄H₇O* + ½ H₂", "notation": "A star marks what is bound to the surface.", "method": {"slab": "The slab was cut from the bulk crystal, with 4 atomic layers. The lowest 2 are held at the bulk's places. Its pattern was then repeated in a wider cell. For this record DFT relaxed all but the 44 held atoms of the slab's 88 (Mo₈₈), in a periodic cell of 12.96 by 13.34 Å at 117° (1.54 nm²) that is 27.5 Å high.", "dft": "Plane-wave PAW DFT, with a cutoff of 540 eV (around which the plane waves fade out), a 2×2 mesh of k-points shifted from Γ by 0.5 and 0.5 of a step, Gaussian smearing of 0.2 eV and a dipole correction. Each gas is one molecule in a box, at the same cutoff. Structures were converged on r²SCAN+rVV10's own forces, nearly always to 0.04 eV/Å, and to 0.1 unless a doubt says otherwise, by our optimiser, in which a learned potential only chooses the next point. Each energy is then a single point with a search for lower electronic states, magnetic ones included. The values in optB88-vdW, rev-vdW-DF2 and RPBE are such single points on r²SCAN+rVV10's structures, and not those methods' own minima or saddles. RPBE has no dispersion term, so can put a state that dispersion binds, as it does a large adsorbed molecule, far too high.", "form": "Its form is the product of a first reaction on the clean face: scission of one of its C–H bonds. Our rule on r²SCAN+rVV10's rates picked it as the likeliest to last, of the forms that were calculated. The hydrogen that it leaves on the face is taken to go as H₂, with no barrier calculated. The fragment may well go on to lose more, which this layer leaves out.", "search": "Molecules were added one at a time, from 981 starts in all, which the potential PET-MAD (PET-MAD-S 1.6, learned from r²SCAN without spin), with D3(BJ) added, relaxed and ranked. The molecules could change their sites, and evenly spaced starts were tried too. The best were also annealed from 450 K with a second learned potential. At each listed coverage DFT took a few steps from the best few of each search, and relaxed the lowest. A lower packing may exist."}, "known_errors": ["This method's transition states missed our check against measurements: r²SCAN+rVV10 put 18 of 19, mostly of small molecules on silicon and metals, lower against the gas than experiments do, and was off by 0.38 eV on average (76% of their mean size, or 3.7 decades in a rate at 250 °C), and rev-vdW-DF2 by 0.30 eV (59%). A second check judged r²SCAN+rVV10's mean errors by pass marks that we fixed beforehand. Its measurements are mostly of small molecules, and its desorptions mostly of weakly bound ones, near 200 K. The 55 free-energy barriers to desorption from metals were 22% off, mostly too high, which passes, but is no better than guessing one value for all (rev-vdW-DF2 was 30% off, mostly too low, and misses). Without Au and Ag r²SCAN+rVV10's error is 32%, which would miss. The 31 on bare oxides and graphite were 18% off, which passes (rev-vdW-DF2 was 29% off, and misses). The 20 prefactors of desorption were 1.5 decades off, mostly too high, which only just passes, but is no better than guessing one value for all. The 16 free-energy barriers to a first reaction on metals were 26% off, mostly too low, which misses (rev-vdW-DF2 was 26% off, mostly too low, and misses). The 14 free-energy barriers to a layer's decomposition on metals were 51% off, mostly too high, which misses, and is no better than guessing one value for all (rev-vdW-DF2 was 50% off, and misses). The worst was four times too high, in a perfect layer that left its fragments no free site, and 3 more layers gave no value. The 10 chances that a precursor reacts at a collision were 4.2 decades off, too high in 8, which misses, and is no better than guessing one value for all (rev-vdW-DF2 was 4.0 decades off, too high in 8, and misses). About half of those references are our estimates from the dose that saturates a face, whereas the calculation is for its best site. The 12 chances that H₂ or CH₄ reacts at a collision with a metal were 1.6 decades off, too high in 12, which passes (rev-vdW-DF2 was 1.0 decades off, too high in 10, and passes). The 43 full layers' densities were 27% off, which misses. On metals the outcome was right for 42 of 43 molecules that react on heating, and 18 of 27 that leave whole, which misses. Another 5 of its slowest cases hadn't ended. No rate was checked for a precursor of Mo, Ru or Hf, on a native oxide, or for any precursor on a layer.", "Of 30 random early layers that were searched again, twice as hard and from another seed, 28 (nine on conductors) were compared in r²SCAN+rVV10, as the other two had since been given another form. The full layer's count changed in 10 (36%), by one molecule in seven and by two in three, so its density is rough. At the same coverage the mean energy of adding moved by 0.05 eV on average (4% of its mean size), either way. The first molecule's moved by over 0.1 eV in five, and by 0.69 eV (32%) at most.", "Every molecule takes one form, that of the first on the clean face, and counts only if it lies about as close to the face as that. Later reactions, such as further bonds to the face or cross-links, are left out, as are the barriers to adding each molecule. The cell holds a whole number of molecules, so the density comes in steps of 0.65 per nm². A real layer has disorder and gaps that so small a cell can't show.", "Energies are electronic ones, extrapolated to no smearing, with no zero-point, thermal or entropy terms and no spin–orbit coupling. They hold for this slab and coverage, and the slab's size wasn't varied for this case.", "These are calculated steps on ideal slabs, and no forecast of whether or where a film grows, even where the methods agree. A rule that we built on such steps called 22 of 50 published cases of selective deposition rightly (44%), where always saying “no selectivity” gets 25."], "coverages": {"about": "An energy of adding is the equation's, for each molecule that was added since the row before, and is negative where that is favourable. Heights are those of each molecule's top atom above the clean face's four highest heavy atoms. The hidden share and the widest opening (a circle's diameter) are of the molecules' van der Waals spheres, seen from straight above. The spacing is the mean distance to the nearest molecule's foot. Charges are Bader's, for each molecule's largest fragment. All but the energies are r²SCAN+rVV10's.", "in_order": [{"molecules": 0, "per_nm2": 0.0, "dipole_e_Å": 0.1, "work_function_eV": 4.76}, {"molecules": 1, "per_nm2": 0.7, "energy_of_adding_eV": {"r²SCAN+rVV10": -2.38, "rev-vdW-DF2": -2.19, "optB88-vdW": -2.13, "RPBE": -0.83}, "bonds_to_the_face": {"C–Mo": {"for_each_molecule": 4.0, "mean_Å": 2.44}, "O–Mo": {"for_each_molecule": 2.0, "mean_Å": 2.16}}, "heights_Å": [4.8], "spacing_Å": 13.0, "hidden_share": 0.18, "widest_opening_Å": 9.4, "charge_e": -1.06, "dipole_e_Å": 0.47, "work_function_eV": 4.33}, {"molecules": 2, "per_nm2": 1.3, "bonds_to_the_face": {"C–Mo": {"for_each_molecule": 4.0, "mean_Å": 2.43}, "O–Mo": {"for_each_molecule": 2.0, "mean_Å": 2.16}}, "heights_Å": [5.0, 5.0], "spacing_Å": 5.4, "hidden_share": 0.35, "widest_opening_Å": 8.5, "charge_e": -1.08, "dipole_e_Å": 0.72, "work_function_eV": 4.02}, {"molecules": 3, "per_nm2": 2.0, "bonds_to_the_face": {"C–Mo": {"for_each_molecule": 4.0, "mean_Å": 2.43}, "O–Mo": {"for_each_molecule": 2.0, "mean_Å": 2.16}}, "heights_Å": [4.9, 5.0, 5.1], "spacing_Å": 5.1, "hidden_share": 0.52, "widest_opening_Å": 5.8, "charge_e": -1.12, "dipole_e_Å": 0.94, "work_function_eV": 3.75}, {"molecules": 4, "per_nm2": 2.6, "bonds_to_the_face": {"C–Mo": {"for_each_molecule": 3.8, "mean_Å": 2.41}, "O–Mo": {"for_each_molecule": 2.0, "mean_Å": 2.16}}, "heights_Å": [4.7, 4.9, 4.9, 5.0], "spacing_Å": 5.2, "hidden_share": 0.71, "widest_opening_Å": 3.0, "charge_e": -1.14, "dipole_e_Å": 1.14, "work_function_eV": 3.5}, {"molecules": 6, "per_nm2": 3.9, "bonds_to_the_face": {"C–Mo": {"for_each_molecule": 3.7, "mean_Å": 2.41}, "O–Mo": {"for_each_molecule": 2.0, "mean_Å": 2.16}}, "heights_Å": [4.6, 4.9, 5.0, 5.0, 5.4, 5.5], "spacing_Å": 4.0, "hidden_share": 0.93, "widest_opening_Å": 1.6, "charge_e": -1.15, "dipole_e_Å": 1.22, "work_function_eV": 3.4}, {"molecules": 7, "per_nm2": 4.6, "bonds_to_the_face": {"C–Mo": {"for_each_molecule": 2.4, "mean_Å": 2.36}, "O–Mo": {"for_each_molecule": 2.3, "mean_Å": 2.18}}, "heights_Å": [4.6, 5.3, 5.3, 5.5, 5.5, 6.9, 7.1], "spacing_Å": 3.8, "hidden_share": 0.96, "widest_opening_Å": 1.1, "charge_e": -1.0, "dipole_e_Å": 1.29, "work_function_eV": 3.32}, {"molecules": 8, "per_nm2": 5.2, "bonds_to_the_face": {"C–Mo": {"for_each_molecule": 2.1, "mean_Å": 2.36}, "O–Mo": {"for_each_molecule": 2.4, "mean_Å": 2.19}}, "heights_Å": [5.1, 5.2, 5.3, 5.5, 5.5, 6.7, 6.9, 7.4], "spacing_Å": 3.6, "hidden_share": 0.98, "widest_opening_Å": 1.1, "charge_e": -0.97, "dipole_e_Å": 1.36, "work_function_eV": 3.24}, {"molecules": 9, "per_nm2": 5.9, "is": "the full layer", "bonds_to_the_face": {"C–Mo": {"for_each_molecule": 2.0, "mean_Å": 2.39}, "O–Mo": {"for_each_molecule": 2.4, "mean_Å": 2.19}}, "heights_Å": [4.9, 4.9, 5.2, 5.3, 5.3, 6.4, 6.9, 7.0, 7.4], "spacing_Å": 3.3, "hidden_share": 1.0, "widest_opening_Å": 0.3, "charge_e": -0.93, "dipole_e_Å": 1.5, "work_function_eV": 3.08}, {"molecules": 10, "per_nm2": 6.5, "is": "one more than the full layer", "bonds_to_the_face": {"C–Mo": {"for_each_molecule": 1.5, "mean_Å": 2.36}, "O–Mo": {"for_each_molecule": 2.4, "mean_Å": 2.19}}, "heights_Å": [5.0, 5.2, 5.5, 5.6, 5.7, 6.5, 6.6, 7.3, 7.4, 7.4], "spacing_Å": 3.2, "hidden_share": 1.0, "widest_opening_Å": 0.1, "charge_e": -0.87, "dipole_e_Å": 1.39, "work_function_eV": 3.2}]}, "full_layer": {"criterion": "By our own criterion the layer is full once further molecules would each gain over 1.9 eV less than the first, on average. That is, roughly and within bounds of our own, how much more weakly a molecule could bind and still be taken up and stay at 200 °C.", "molecules": 9, "per_nm2": 5.9, "count_by_each_method_among_the_listed_coverages": {"r²SCAN+rVV10": 9, "rev-vdW-DF2": 8, "optB88-vdW": 9, "RPBE": 8}}, "values": [{"quantity": "the energy of adding the first molecule", "eV": {"r²SCAN+rVV10": -2.38, "rev-vdW-DF2": -2.19, "optB88-vdW": -2.13, "RPBE": -0.83}, "agreement": "The slab's 3 methods with dispersion agree on the sign, and span 0.25 eV, or 11% of r²SCAN+rVV10's value. RPBE, without dispersion, has the same sign as r²SCAN+rVV10."}, {"quantity": "the mean energy of adding a molecule, up to the full layer", "eV": {"r²SCAN+rVV10": -1.63, "rev-vdW-DF2": -1.44, "optB88-vdW": -1.51, "RPBE": 0.13}, "agreement": "The slab's 3 methods with dispersion agree on the sign, and span 0.19 eV, or 12% of r²SCAN+rVV10's value. RPBE, without dispersion, has the opposite sign to r²SCAN+rVV10."}], "notes": ["On a 3×3 mesh of k-points, r²SCAN+rVV10 moves the first molecule's energy by -0.01 eV (0%).", "On a 3×3 mesh of k-points, r²SCAN+rVV10 moves the full layer's mean energy by +0.01 eV (0%)."], "structure": {"about": "The full layer as r²SCAN+rVV10 relaxed it, in Å, without the hydrogens on carbon. The vacuum lies along +z.", "cell_in_the_plane": [[12.96, 0.0], [-6.1, 11.86]], "molecules": ["C 1.17 7.26 17.13; C 0.49 7.34 15.77; C 1.39 6.93 14.62; C 2.58 7.77 14.51; O 3.80 7.17 14.22", "C 4.69 -0.96 17.12; C 4.04 -0.57 15.79; C 5.04 -0.43 14.66; C 5.94 0.68 14.75; O 7.11 0.46 14.03", "C 7.58 12.28 16.90; C 7.97 12.68 15.47; C 6.82 13.02 14.54; C 5.64 12.14 14.52; O 4.44 12.80 14.30", "C 5.33 7.54 16.83; C 5.59 8.68 15.84; C 6.58 8.29 14.75; C 7.73 9.16 14.58; O 8.93 8.56 14.31", "C 4.90 2.99 18.48; C 3.64 3.33 17.69; C 3.85 3.28 16.21; C 3.74 4.34 15.42; O 3.86 4.31 14.06", "C -4.14 8.47 17.97; C -3.07 7.41 17.73; C -2.61 7.43 16.31; C -2.70 6.40 15.47; O -2.38 6.45 14.14", "C -0.92 4.79 18.93; C -0.24 3.81 17.98; C -0.70 3.97 16.56; C 0.13 4.19 15.54; O -0.24 4.33 14.23", "C 3.49 11.36 18.42; C 2.10 11.04 17.91; C 2.00 10.73 16.45; C 3.03 10.86 15.61; O 3.03 10.56 14.29", "C 8.49 3.23 17.15; C 8.82 2.88 15.70; C 7.81 3.38 14.70; C 7.55 4.81 14.61; O 6.23 5.12 14.29"], "atoms_of_the_face_that_they_are_bonded_to": "Mo 6.30 6.54 12.72; Mo 4.25 11.37 12.74; Mo 3.79 8.59 12.66; Mo 3.42 5.89 12.57; Mo 7.97 1.73 12.61; Mo 1.54 10.71 12.67; Mo 1.15 8.01 12.64; Mo 0.81 5.41 12.68; Mo 5.57 3.80 12.72; Mo 5.25 1.05 12.74; Mo -1.17 10.18 12.64; Mo -1.45 7.61 12.59; Mo -1.97 4.76 12.72; Mo 2.97 3.14 12.56; Mo -3.80 9.70 12.61; Mo 8.76 7.01 12.71; Mo 8.46 4.27 12.64; Mo 0.40 2.69 12.71; Mo -0.04 0.09 12.56; Mo 6.50 9.13 12.59; Mo 10.64 2.18 12.53"}, "run_times": ["search for a layer's packing with the learned potential PET-MAD and D3(BJ), 12 runs (100 to 232 atoms): 255 to 1,238 s each on 32 vCPUs (AMD EPYC, Intel Xeon).", "r²SCAN+rVV10 relaxation, with the learned potential PET-MAD choosing the steps, 3 runs (88 to 184 atoms): 124 to 854 s each on 16 vCPUs (AMD EPYC).", "r²SCAN+rVV10 single point, with a search for lower electronic states, 14 runs (88 to 232 atoms): 1,187 to 1,813 s each on 16 vCPUs (AMD EPYC, Intel Xeon).", "anneals by molecular dynamics, and relaxations with a learned potential, and not DFT, 11 runs (100 to 232 atoms): 112 to 196 s each on one shared H100.", "r²SCAN+rVV10 start of a relaxation, with the learned potential PET-MAD choosing the steps, 55 runs (100 to 232 atoms): 175 to 762 s each on 16 vCPUs (AMD EPYC, Intel Xeon).", "r²SCAN+rVV10 relaxation of a molecule in the DFT code, with the learned potential PET-MAD choosing the steps, 2 runs (2 to 13 atoms): 11 to 26 s each on 8 vCPUs (AMD EPYC).", "r²SCAN+rVV10 single point of a molecule in the DFT code, with a search for lower electronic states, 2 runs (2 to 13 atoms): 20 to 25 s each on 8 vCPUs (AMD EPYC).", "search for a layer's weakest molecule with the learned potential PET-MAD and D3(BJ) (196 atoms): 299 s on 16 vCPUs (AMD EPYC).", "rev-vdW-DF2 single point, with a search for lower electronic states, 11 runs (88 to 208 atoms): 612 to 1,561 s each on 16 vCPUs (AMD EPYC, Intel Xeon).", "optB88-vdW single point, with a search for lower electronic states, 11 runs (88 to 208 atoms): 589 to 1,124 s each on 16 vCPUs (AMD EPYC).", "RPBE single point, with a search for lower electronic states, 11 runs (88 to 208 atoms): 611 to 876 s each on 16 vCPUs (AMD EPYC).", "rev-vdW-DF2 single point of a molecule in the DFT code, with a search for lower electronic states, 2 runs (2 to 13 atoms): 18 to 36 s each on 8 vCPUs (AMD EPYC).", "optB88-vdW single point of a molecule in the DFT code, with a search for lower electronic states, 2 runs (2 to 13 atoms): 16 to 39 s each on 8 vCPUs (AMD EPYC).", "RPBE single point of a molecule in the DFT code, with a search for lower electronic states, 2 runs (2 to 13 atoms): 9 to 20 s each on 8 vCPUs (AMD EPYC).", "r²SCAN+rVV10 single point, with a search for lower electronic states, 3 runs (88 to 196 atoms): 1,143 to 1,544 s each on 32 vCPUs (AMD EPYC, Intel Xeon)."]}